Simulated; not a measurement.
{"formula": "Cd2PtPuO6", "space_group": "C2/m", "property": "relaxed structure and formation energy", "method": {"name": "r²SCAN+U (U = 1 eV on Pu)", "program": "dft", "known_error": "On 18 oxides and halides of Np and Pu in our tests, each left out of the fit of its elements' energies, it missed measured formation enthalpies by 0.04 eV per atom on average, but, partly against estimated enthalpies, it put some halides 0.05 to 0.27 too low."}, "notes": ["A learned potential took the relaxation's first steps, and DFT finished it. No distortion of lower symmetry was looked for, except any that an order of spins or orbitals brings, so the crystal may be unstable against one.", "The values with spin–orbit coupling rest on a further run, with no atom moved and the spins started along c. All the others leave it out.", "The hull is built from a list of measured and predicted phases of these elements, in the same method. Most of those were relaxed by a learned potential and then loosely by DFT, which in a few left the potential's cell as it was.", "The energies of the metals with a U, and of O₂, F₂ and Cl₂, each have a shift that is fitted to measured formation enthalpies.", "The density takes Pu's mass number as 244.", "The states at the Fermi level are averaged over about 0.1 eV.", "A label such as O1 counts that element's sites, in the structure's order.", "The formation energy is relative to hcp Cd, fcc Pt, Pu's fitted energy and O₂'s fitted energy.", "Our list of phases has no other structure of this formula, so none was compared.", "The moments on plutonium are the spins alone, without the orbital moment, which opposes the spin and is usually as large or larger. The real moments on plutonium, and their order, may be quite different, or they may vanish.", "Plutonium has no stable isotope, so this crystal is radioactive.", "The formation energy isn't corrected for spin–orbit coupling.", "The magnetic orders were compared without spin–orbit coupling, which is strong on Pt, and can change which is lowest.", "r²SCAN+U can choose the wrong magnetic order, or give one to a crystal that really has none."], "caution": "Some of these results are doubtful; see the notes after them.", "values": {"formation_energy_eV_per_atom": -1.698, "energy_above_hull_meV_per_atom": 186, "band_gap_eV": 0.0, "states_at_fermi_level_per_eV_per_atom": 0.23, "unenhanced_sommerfeld_coefficient_mJ_per_K2_per_mol_of_atoms": 0.55, "density_g_per_cm3": 8.76, "volume_Å3_per_atom": 14.4, "magnetic_order": "ferrimagnetic", "kind_of_order_is_decided_in_this_method": false, "net_moment_μB_per_formula_unit": 2.0, "band_gap_with_spin_orbit_eV": 0.0, "states_at_fermi_level_with_spin_orbit_per_eV_per_atom": 0.31, "dimensions_of_bonding": 3, "is_polar": false, "nearest_neighbours_Å": {"Pu–O": 1.88, "Pt–O": 1.97, "Cd–O": 2.17}, "neighbours": {"Cd": "5 O (1 at 2.17, 2 at 2.27 and 2 at 2.34 Å) [distorted CdO₅ square pyramid]", "Pt": "4 O at 1.97 Å [PtO₄ square, angles 83 to 97°]", "Pu": "6 O (2 at 1.88 and 4 at 2.28 Å, the nearest two 180° apart) [PuO₆ octahedron, uneven bonds, angles 83 to 97°]", "O1": "1 Pu at 1.88 Å and 1 Cd at 2.17 Å", "O2": "1 Pt at 1.97 Å, 2 Cd at 2.27 and 2.34 Å and 1 Pu at 2.28 Å"}, "shortest_distances_of_other_pairs_Å": {"Cd–Pt": 3.29, "Cd–Pu": 3.4, "Cd–Cd": 3.41, "Pt–Pu": 3.82}, "lowest_mixture_of_other_formulas": [{"formula": "Cd2PtO4", "space_group": "Pbam", "share_of_atoms": 0.7, "formation_energy_eV_per_atom": -1.143, "structure_is_from": "OQMD"}, {"formula": "PuO2", "space_group": "Fm-3m", "share_of_atoms": 0.3, "formation_energy_eV_per_atom": -3.613, "structure_is_from": "the Materials Project"}], "energy_above_that_mixture_meV_per_atom": 186}, "structure": {"cell": {"a": 11.283, "b": 5.639, "c": 5.157, "beta": 118.64}, "sites": [["Cd", "4i", 0.2487, 0, 0.6844], ["Pt", "2a", 0, 0, 0], ["Pu", "2d", 0, 0.5, 0.5], ["O", "4i", 0.329, 0, 0.1604], ["O", "8j", 0.0942, 0.2327, 0.32]], "relaxed_in": "r²SCAN+U (U = 1 eV on Pu)", "before_relaxation": {"source": "a calculated one from the Alexandria database", "space_group": "C2/m", "cell": {"a": 10.992, "b": 5.686, "c": 5.03, "beta": 114.21}, "sites": [["Cd", "4i", 0.2356, 0, 0.6899], ["Pt", "2a", 0, 0, 0], ["Pu", "2d", 0, 0.5, 0.5], ["O", "4i", 0.3339, 0, 0.1685], ["O", "8j", 0.0935, 0.2345, 0.3195]]}}, "notes_on_the_results": {"notes": ["Through its 5 O, Cd shares edges with 2 Cd, 1 Pt and 1 Pu, and corners with 2 Pt and 3 Pu. Through its 4 O, Pt shares edges with 2 Cd, and corners with 4 Cd and 4 Pu. Through its 6 O, Pu shares edges with 2 Cd, and corners with 6 Cd and 4 Pt.", "The magnetic order is undecided, since the lowest states are too close to rank with confidence.", "Occupations of the f shells' natural orbitals, out of 1 for each spin, with U = 1 eV on Pu: Pu, majority 0.99 × 2, 0.86, 0.59, 0.26, 0.25, 0.13 and minority 0.36, 0.17 × 2, 0.09, 0.06, 0.03, 0.00. These 5f orbitals are found without spin–orbit coupling, which would mix them, so the real states are combinations of them.", "The electrons with a U may settle in several states, and this is the lowest that a search found in this cell.", "It has no gap, as the valence and conduction bands overlap, by at least 0.43 eV.", "With spin–orbit coupling it has no gap, as the valence and conduction bands, of both spins together, overlap by at least 0.25 eV. Without it there is none, as they overlap by at least 0.43 eV. The two overlaps come from different k-points, so a change in them needn't all be the coupling's.", "The crystal comes out as a metal with its U, which suits insulators: a U favours moments, and an order of charges or orbitals that would open a gap can be missed."]}, "run_times": {"relaxation_and_ground_state": ["The learned potential PET-OMat, first guess at the structure, which DFT may not use (10 atoms): 9 s on 4 vCPUs (Intel Xeon).", "r²SCAN+U single point, 12 runs (10 atoms): from 19 s (200 k-points, light settings) to 56 s (72 k-points, spin-polarised) on 4 vCPUs (Intel Xeon), summing to 7.1 min.", "r²SCAN+U single point, 15 runs (spin-polarised): from 16 s (10 atoms, 240 k-points, light settings) to 3.8 min (40 atoms, 192 k-points) on 16 vCPUs, summing to 16 min.", "r²SCAN+U search for the lowest filling of the orbitals, 2 runs (10 atoms, spin-polarised, light settings): 24 s (16 k-points) and 33 s (24 k-points) on 4 vCPUs (Intel Xeon).", "r²SCAN+U relaxation, 2 runs (10 atoms): 75 s (245 k-points, 11 steps) and 3.2 min (300 k-points, spin-polarised, 14 steps) on 16 vCPUs (Intel Xeon).", "r²SCAN+U relaxation (10 atoms, 72 k-points, 2 steps): 16 s on 4 vCPUs (Intel Xeon).", "r²SCAN+U single point with band energies, 5 runs (10 atoms, 768 k-points, spin-polarised): from 43 s (bands at 11 k-points) to 63 s (bands at 16 k-points) on 16 vCPUs (Intel Xeon), summing to 4.6 min.", "r²SCAN+U single point with density of states (10 atoms, 135 k-points, 1,080-point k-mesh for the density of states, spin-polarised): 30 s on 16 vCPUs (Intel Xeon).", "r²SCAN+U+SOC single point with density of states (10 atoms, 135 k-points, 1,080-point k-mesh for the density of states): 2.8 min on 16 vCPUs (Intel Xeon).", "r²SCAN+U+SOC single point with band energies (10 atoms, 135 k-points, bands at 20 k-points): 1.9 min on 16 vCPUs (Intel Xeon).", "Together these used 8.6 vCPU-hours."]}}